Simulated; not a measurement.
{"formula": "Ag2CdSiS4", "space_group": "Pmn2_1", "property": "barrier to an ion's migration", "of": {"ion": "Ag", "charge": 1, "mechanism": "interstitial", "path": "the easiest"}, "method": {"name": "HSE06 in a supercell, on paths from nudged elastic bands in the learned potential PET-MAD", "program": "The DFT code, with UPET 0.3.1 and ASE 3.30 for the paths", "known_error": "In our tests on 21 barriers of charged defects in insulators, nearly all of them vacancies, HSE06 missed the measured one by 0.16 eV on average and was too low in 17, where r²SCAN missed by 0.13 eV."}, "notes": ["The barrier is the least energy, above the lowest form of one isolated interstitial, at which the hops that were found join into an endless path. The energy to make the interstitial, its binding to other defects, and zero-point motion are left out.", "The supercell has 64 atoms and repeats every 12.3 Å, with the crystal's lattice held. The interstitial is made by adding Ag⁺, against a uniform background charge, so no polaron goes with it. The lattice is r²SCAN's, and HSE06's own could give another barrier. The potential has no notion of charge, so its own energies may be those of another charge.", "The potential's own values, the hops' lengths and the size corrections come from structures that the learned potential PET-MAD relaxed and DFT didn't. The potential was trained on r²SCAN, and has no notion of charge.", "Each energy has its own size correction, for the strain between the defect and its periodic copies, which the potential finds in a cell of 256 atoms.", "HSE06 samples the supercell's whole zone with one special k-point.", "Fixed settings of the search for hops, unless a run says otherwise: BFGS relaxes the defect's forms to 0.015 eV/Å or for 150 steps, whichever comes first. A band starts with 5 to 9 images between its ends, and has springs of 1 eV/Å² and the improved tangent. FIRE moves it to 0.3 eV/Å or for 25 steps, and then, with its top image climbing and looser limits for the others, to 0.04 eV/Å or for 80 steps. A band that passes a resting place is split there. A top image that hasn't settled is then moved on its own, by BFGS. A hop is given up if its ends relax to other places, if over 0.12 eV/Å is left on its top image, or if an atom jumps over 2.2 Å between images. In a larger cell BFGS relaxes each form and saddle to 0.01 eV/Å or for 110 steps, with a saddle kept from moving along its band. Any band still running 120 minutes into the search is stopped, and so is any relaxation at 180 minutes.", "Fixed settings of DFT's correction of a hop: it takes up to 10 quasi-Newton steps, which start from the potential's force constants and move no atom over 0.2 Å. They end once the next is predicted to change the energy by under 0.02 eV, or 0.06 after the last that is allowed, and that change is added. A saddle whose first forces reach 0.15 eV/Å (rms) is also tested by a step off it, if any step is left. HSE06 takes its own such steps after the semilocal functional's, from that one's geometry and force constants wherever it has settled the cell.", "The remaining notes are on the crystal's structure and ground state.", "r²SCAN puts Cu's and Ag's filled d levels too high, so such a compound's gap is typically 0.6 to 1.1 eV too narrow, and can close."], "caution": "Some of these results are doubtful; see the notes after them.", "values": {"barrier_eV": 0.21, "path_crosses_the_crystal": "in the ac plane", "hops_calculated_in_DFT": [{"between": "form A and form B", "atoms_move_by_Å": [3.01, 1.36], "saddle_above_the_lowest_form_eV": 0.19}, {"between": "form A and form B", "atoms_move_by_Å": [1.72, 1.43], "saddle_above_the_lowest_form_eV": 0.21}, {"between": "form A and form A", "atoms_move_by_Å": [3.07, 2.67], "saddle_above_the_lowest_form_eV": 0.22}], "energy_above_the_lowest_form_eV": {"form A": 0.0, "form B": 0.15}, "neighbours_of_the_ion_that_moves_farthest": {"at_the_limiting_saddle": "2 S at 2.40 Å and 1 Cd at 3.20 Å", "nearest_other_atom_there": "Ag at 2.79 Å", "nearest_S_there_had_they_not_moved": "2.20 to 2.25 Å"}, "size_correction_in_the_barrier_eV": -0.03, "by_the_learned_potential_alone": {"barrier_eV": 0.21, "energies_along_the_limiting_hop_without_size_correction_eV": [0.0, 0.01, 0.15, 0.22, 0.23, 0.24, 0.21], "limiting_hop_bows_by_Å": 0.3}}, "structure": {"cell": {"a": 7.649, "b": 7.043, "c": 6.607}, "sites": [["Ag", "4b", 0.2397, 0.1732, 0], ["Cd", "2a", 0, 0.3631, 0.4813], ["Si", "2a", 0, 0.6766, 0.9833], ["S", "2a", 0, 0.3945, 0.8677], ["S", "2a", 0, 0.6814, 0.3056], ["S", "4b", 0.2263, 0.828, 0.8799]], "relaxed_in": "r²SCAN", "starting_structure": "a calculated one from the Materials Cloud three-dimensional crystals database, as copied in the data set Massive Atomic Diversity"}, "ground_state": {"method": "r²SCAN", "program": "dft", "energy_above_hull_meV_per_atom": 0, "magnetic_order": "none"}, "notes_on_the_results": {"notes": ["As the potential relaxes it, without DFT, the interstitial can rest in several forms. Form A is at (0.00, 0.04, 0.66), with 5 S at 2.76 to 2.97 Å and 1 Cd at 2.90 Å. Form B, which is 0.17 eV higher, is a pair of Ag atoms 2.77 Å apart, in place of one on a site of Ag. Form C, which is 0.26 eV higher, is at (0.00, 0.00, 0.23), with 3 S at 2.55 to 2.66 Å and 1 Si at 2.94 Å. Form D, which is 0.31 eV higher, is at (0.24, 0.50, 0.20), with 4 S at 2.56 to 2.90 Å and 2 Si at 2.77 to 3.10 Å.", "For comparison, r²SCAN by the DFT code puts the limiting saddle 0.24 eV above the same form of the interstitial, with the same correction for the cell's size, where HSE06 has 0.21.", "On the interstitial as r²SCAN had relaxed it, HSE06 found forces of 0.08 eV/Å (rms), and took 1 step, which moved atoms by up to 0.08 Å. On the saddle as r²SCAN had relaxed it, HSE06 found forces of 0.09 eV/Å (rms), and took 1 step, which moved atoms by up to 0.10 Å.", "In the supercell the potential has 0.20 eV for the saddle that limits its own easiest path, and on the same structures, with no atom moved, a second potential, PET-OMat, has 0.22 eV.", "The search follows a limited number of forms and hops, and can miss a lower path. Of 31 candidate hops, 29 were followed to a saddle, and 12 of those proved to be several hops in a row."]}, "run_times": {"this_property": ["HSE06 single point, 11 runs: from 24 s (16 atoms, 3×3×3 k-mesh) to 87 s (65 atoms, 1 k-point, charged cell) on 16 vCPUs (AMD EPYC), summing to 11 min.", "r²SCAN single point, 11 runs: from 16 s (16 atoms, 3×3×3 k-mesh) to 37 s (65 atoms, 1 k-point, charged cell) on 4 vCPUs (AMD EPYC), summing to 5.7 min.", "The learned potential PET-MAD, relaxations and nudged elastic bands for an interstitial's hops (65 atoms, at least 29 paths, minima and saddles relaxed again with 257 atoms): 29 min on 16 vCPUs (AMD EPYC).", "The learned potential PET-MAD, finite-difference Hessian to precondition DFT's steps, 5 runs (65 atoms): 33 to 37 s each on 4 vCPUs (Intel Xeon), summing to 2.9 min.", "Together these used 11 vCPU-hours."]}}